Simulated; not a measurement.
{"formula": "LiB6C", "space_group": "Amm2", "property": "Seebeck coefficient against doping and temperature", "of": {"carriers": "electrons"}, "method": {"name": "Boltzmann equation at a constant relaxation time, on r²SCAN's bands with spin–orbit coupling", "program": "The DFT code and BoltzTraP2 26.3.1", "known_error": "In our only tests with gaps over 1 eV in r²SCAN, on three oxides and TiCoSb, whose gaps reach 2.2 eV, it fell short of all 14 measured coefficients, typically by a third."}, "notes": ["BoltzTraP2 interpolated the bands from 275 k-points that symmetry leaves distinct, and misses further points near the edges by about 1 meV.", "Each mass is that of one parabolic band with as many electrons and the same conductivity or Seebeck coefficient.", "The values without an axis are for grains of all orientations side by side.", "While one sign of carrier conducts, the coefficient depends on how the relaxation time changes with energy, and not on its length. The second set of values has scattering in proportion to the density of states, which in doped crystals missed measurements by more, nearly always falling short, and sometimes had the wrong sign.", "The highest power factor is sought among the dopings of 10¹⁷ to 10²¹ per cm³ that give the coefficient the carriers' own sign, and leave the Fermi level within 0.5 eV of the gap.", "Doping only moves the Fermi level in the static crystal's bands, which is crude at 10²¹ per cm³. Phonon drag and polarons are left out, and whether the crystal can be so doped or so heated isn't calculated.", "The remaining notes are on the crystal's structure and ground state.", "The gap in r²SCAN is typically 20 to 30% too narrow, by our tests."], "caution": "Some of these results are doubtful; see the notes after them.", "values": {"net_doping_per_cm3": [1e+18, 1e+19, 1e+20, 1e+21], "seebeck_coefficient_microvolt_per_K": {"300 K": [-355, -170, -48, null], "600 K": [-445, -252, -92, null], "900 K": [-499, -303, -129, null]}, "seebeck_coefficient_with_scattering_by_density_of_states_microvolt_per_K": {"300 K": [-306, -130, -28, null], "600 K": [-395, -204, -58, null], "900 K": [-447, -252, -86, null]}, "seebeck_coefficient_by_axis_microvolt_per_K": {"a": {"300 K": [-354, -168, -47, null], "600 K": [-443, -249, -90, null], "900 K": [-496, -300, -126, null]}, "b": {"300 K": [-356, -170, -49, null], "600 K": [-446, -253, -93, null], "900 K": [-500, -304, -130, null]}, "c": {"300 K": [-356, -171, -50, null], "600 K": [-448, -254, -95, null], "900 K": [-502, -307, -133, null]}}, "conductivity_over_relaxation_time_1e18_per_ohm_m_s": {"300 K": [0.089, 0.88, 8.0, null], "600 K": [0.085, 0.85, 7.9, null], "900 K": [0.082, 0.82, 7.7, null]}, "conductivity_over_relaxation_time_by_axis_1e18_per_ohm_m_s": {"a": {"300 K": [0.13, 1.3, 12, null], "600 K": [0.13, 1.3, 11, null], "900 K": [0.12, 1.2, 11, null]}, "b": {"300 K": [0.045, 0.45, 4.2, null], "600 K": [0.044, 0.43, 4.1, null], "900 K": [0.042, 0.42, 4.0, null]}, "c": {"300 K": [0.088, 0.87, 8.3, null], "600 K": [0.086, 0.85, 8.2, null], "900 K": [0.084, 0.83, 8.0, null]}}, "undoped_seebeck_coefficient_microvolt_per_K": {"900 K": -288}, "undoped_seebeck_coefficient_with_scattering_by_density_of_states_microvolt_per_K": {"900 K": -808}, "undoped_seebeck_coefficient_by_axis_microvolt_per_K": {"a": {"900 K": -393}, "b": {"900 K": -492}, "c": {"900 K": -91}}, "undoped_conductivity_over_relaxation_time_1e18_per_ohm_m_s": {"900 K": 0.00054}, "undoped_conductivity_over_relaxation_time_by_axis_1e18_per_ohm_m_s": {"a": {"900 K": 0.00074}, "b": {"900 K": 0.00024}, "c": {"900 K": 0.00064}}, "undoped_carriers_of_each_sign_per_cm3": {"900 K": 4500000000000000.0}, "fermi_level_above_the_conduction_band_bottom_eV": {"300 K": [-0.04, 0.04, 0.22, null], "600 K": [-0.14, -0.01, 0.21, null], "900 K": [-0.26, -0.07, 0.19, null]}, "conductivity_mass_in_electron_masses": {"300 K": [0.32, 0.32, 0.35, null], "600 K": [0.33, 0.33, 0.36, null], "900 K": [0.34, 0.35, 0.37, null]}, "seebeck_mass_in_electron_masses": {"300 K": [0.34, 0.34, 0.35, null], "600 K": [0.34, 0.34, 0.35, null], "900 K": [0.35, 0.35, 0.36, null]}, "highest_power_factor_over_relaxation_time_1e10_W_per_m_K2_s": {"300 K": 2.6, "600 K": 7.2, "900 K": 13}, "doping_at_that_power_factor_per_cm3": {"300 K": 2e+19, "600 K": 5e+19, "900 K": 9e+19}, "seebeck_coefficient_at_that_power_factor_microvolt_per_K": {"300 K": -135, "600 K": -135, "900 K": -136}, "gap_of_these_bands_eV": 1.51}, "structure": {"cell": {"a": 4.693, "b": 8.987, "c": 5.635}, "sites": [["Li", "4d", 0, 0.206, 0], ["B", "4c", 0.3171, 0, 0.0634], ["B", "4c", 0.3166, 0, 0.578], ["B", "4e", 0.5, 0.1694, 0.158], ["B", "4e", 0.5, 0.169, 0.4829], ["B", "8f", 0.1937, 0.0978, 0.3214], ["C", "4c", 0.146, 0, 0.8194]], "relaxed_in": "r²SCAN", "starting_structure": "a calculated one from the Materials Project"}, "ground_state": {"method": "r²SCAN", "program": "dft", "energy_above_hull_meV_per_atom": 0, "magnetic_order": "none"}, "notes_on_the_results": {"notes": ["The bands have a gap of 1.51 eV, against a gap of 1.51 eV without spin–orbit coupling.", "Within 0.3 eV of their bottom, the conduction bands have minima at Γ (one valley).", "The undoped values hang on the gap, and the coefficient above all on the assumption that electrons and holes have the same relaxation time. At 900 K they hold only for a perfect crystal, since a real one's defects can outnumber so few carriers. At 900 K the coefficient can be tens of μV/K off, since the sums count no state over 18 kT from the Fermi level. At 300 and 600 K the gap is too wide for the sums to give them.", "A null Seebeck coefficient at one doping is where the Fermi level would lie over 0.5 eV beyond the gap, which wasn't calculated."]}, "run_times": {"this_property": ["r²SCAN+SOC single point with band energies, 3 runs (16 atoms, 72 k-points): from 11 s (bands at 72 k-points) to 15 s (bands at 131 k-points) on 16 vCPUs (AMD EPYC), summing to 40 s.", "BoltzTraP2, band interpolation and Boltzmann transport (16 atoms, 6 bands, 275 irreducible k-points): 7 s on 4 vCPUs (Intel Xeon).", "BoltzTraP2, band interpolation and search for valleys (16 atoms, 6 bands, 275 irreducible k-points): 3 s on 4 vCPUs (Intel Xeon).", "Together these used 11 vCPU-minutes."]}}